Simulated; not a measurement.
{"formula": "Ag3GeSe2S2", "space_group": "C2", "property": "phonon spectrum", "method": {"name": "harmonic phonons by finite displacements in r²SCAN", "program": "The DFT code for the forces and phonopy 4.13 for the interpolation, with our own scripts for the force constants and sums", "known_error": "In our tests on crystals that r²SCAN makes metals without moments, the entropy at 298 K was typically 2% from the measured one and at worst 13% too low (13 crystals), the highest optical frequency at Γ, without any longitudinal shift, typically 4% and at worst 14% (14), and the zone's boundary wasn't tested."}, "notes": ["The force constants are from frozen waves at 6 distinct wavevectors, on a superlattice that is at least 11 Å across. The softest waves were calculated again with more k-points.", "The electrons are smeared by 0.15 eV, which weakens any anomaly that comes from the Fermi surface.", "The sums over the modes are given whether or not the crystal survives to each temperature, and leave out anharmonicity, thermal expansion and the electrons' part.", "The k-points can move a metal's low modes far: in our tests a denser mesh raised one by half in one metal, and made a large imaginary one real in another.", "An instability that the Fermi surface causes between the calculated wavevectors could be missed, as could a weak one to a uniform strain.", "The Debye temperature is that of a Debye spectrum with the same mean frequency, and can lie far from the usual one, which rests on the sound waves.", "The dispersion's lines are in the reciprocal axes of the conventional cell, and run from Γ up to the wave that doubles the primitive cell. A point with * is interpolated, which is least sure for the lowest branches, and can make a real mode imaginary.", "Wavevectors q are in the reciprocal axes of the conventional cell."], "structure": {"cell": {"a": 12.798, "b": 5.774, "c": 5.809, "beta": 116.85}, "sites": [["Ag", "2a", 0, 0, 0], ["Ag", "4c", 0.2494, 0.0049, 0.7186], ["Ge", "2b", 0, 0.5158, 0.5], ["Se", "4c", 0.1225, 0.2771, 0.8528], ["S", "4c", 0.1118, 0.7356, 0.3826]], "relaxed_in": "r²SCAN", "starting_structure": "a calculated one from the Open Quantum Materials Database"}, "values": {"has_imaginary_modes": false, "highest_frequency_cm-1": 355, "optical_frequencies_at_gamma_cm-1": [31, 32, 51, 58, 63, 66, 112, 118, 132, 153, 156, 165, 166, 225, 226, 229, 243, 256, 257, 344, 355], "frequencies_at_zone_boundary_cm-1": {"q = (1, 0, 1/2)": [18, 28, 37, 39, 51, 59, 63, 66, 96, 106, 117, 125, 146, 146, 163, 168, 221, 229, 230, 246, 250, 252, 344, 353], "q = (1/2, 1/2, 0)": [22, 29, 36, 39, 49, 58, 66, 66, 92, 108, 111, 127, 148, 151, 161, 165, 223, 228, 234, 239, 249, 253, 342, 353], "q = (0, 0, 1/2)": [24, 31, 33, 39, 48, 59, 65, 66, 89, 105, 115, 125, 145, 151, 163, 169, 223, 226, 228, 235, 251, 254, 346, 349], "q = (1, 0, 0)": [28, 29, 35, 36, 37, 51, 57, 59, 92, 105, 125, 130, 149, 151, 162, 164, 222, 225, 236, 238, 249, 254, 343, 353], "q = (1/2, 1/2, 1/2)": [30, 33, 35, 37, 41, 42, 49, 68, 92, 112, 120, 136, 147, 148, 161, 163, 217, 226, 231, 242, 248, 253, 339, 349]}, "dispersion_cm-1": {"(ζ, 0, 0)": {"ζ = 0": [0, 0, 0, 31, 32, 51, 58, 63, 66, 112, 118, 132, 153, 156, 165, 166, 225, 226, 229, 243, 256, 257, 344, 355], "ζ = 1/4*": [9, 13, 26, 32, 33, 49, 58, 62, 65, 112, 120, 132, 153, 156, 165, 166, 224, 227, 229, 243, 254, 258, 344, 355], "ζ = 1/2*": [19, 22, 33, 35, 44, 46, 59, 61, 65, 113, 122, 131, 151, 154, 164, 165, 223, 227, 231, 241, 251, 257, 344, 354], "ζ = 3/4*": [26, 28, 35, 35, 39, 51, 59, 59, 80, 110, 125, 130, 150, 152, 163, 164, 222, 226, 234, 240, 249, 255, 343, 353], "ζ = 1": [28, 29, 35, 36, 37, 51, 57, 59, 92, 105, 125, 130, 149, 151, 162, 164, 222, 225, 236, 238, 249, 254, 343, 353]}, "(0, ζ, 0)": {"ζ = 0": [0, 0, 0, 31, 32, 51, 58, 63, 66, 112, 118, 132, 153, 156, 165, 166, 225, 226, 229, 243, 256, 257, 344, 355], "ζ = 1/4*": [20, 24, 30, 38, 45, 53, 59, 65, 66, 112, 117, 130, 151, 154, 164, 166, 225, 225, 231, 242, 254, 254, 343, 354], "ζ = 1/2*": [23, 29, 37, 42, 48, 60, 62, 68, 87, 110, 111, 127, 150, 150, 161, 165, 224, 226, 235, 238, 250, 252, 342, 353], "ζ = 3/4*": [27, 34, 34, 38, 43, 54, 60, 62, 92, 109, 119, 128, 149, 150, 162, 164, 224, 224, 236, 237, 249, 253, 342, 353], "ζ = 1": [28, 29, 35, 36, 37, 51, 57, 59, 92, 105, 125, 130, 149, 151, 162, 164, 222, 225, 236, 238, 249, 254, 343, 353]}, "(0, 0, ζ)": {"ζ = 0": [0, 0, 0, 31, 32, 51, 58, 63, 66, 112, 118, 132, 153, 156, 165, 166, 225, 226, 229, 243, 256, 257, 344, 355], "ζ = 1/8*": [9, 13, 27, 31, 35, 50, 58, 63, 67, 112, 118, 131, 152, 154, 165, 167, 222, 229, 229, 242, 255, 257, 345, 354], "ζ = 1/4*": [17, 23, 32, 39, 46, 51, 60, 64, 69, 111, 117, 129, 150, 151, 164, 168, 221, 228, 230, 239, 253, 256, 345, 352], "ζ = 3/8*": [22, 28, 34, 40, 45, 59, 63, 65, 80, 108, 115, 127, 147, 151, 163, 169, 222, 227, 229, 236, 251, 255, 346, 350], "ζ = 1/2": [24, 31, 33, 39, 48, 59, 65, 66, 89, 105, 115, 125, 145, 151, 163, 169, 223, 226, 228, 235, 251, 254, 346, 349]}}, "density_of_states": {"bin_width_cm-1": 20, "percent_of_modes": [1, 15, 12, 6, 3, 8, 5, 8, 8, 0, 1, 13, 11, 0, 0, 0, 0, 8]}, "mean_frequency_cm-1": 147, "mean_frequency_by_element_cm-1": {"Ag": 76, "Ge": 186, "Se": 141, "S": 241}, "debye_temperature_of_the_mean_frequency_K": 282, "widest_gap_cm-1": 81, "branch_groups": [{"branches": 9, "range_cm-1": [0, 96], "kinetic_energy_percent": {"Ag": 73, "Se": 14}}, {"branches": 3, "range_cm-1": [105, 136], "kinetic_energy_percent": {"Ag": 42, "Se": 28, "Ge": 23}}, {"branches": 4, "range_cm-1": [144, 169], "kinetic_energy_percent": {"Se": 70, "Ag": 21}}, {"branches": 6, "range_cm-1": [216, 258], "kinetic_energy_percent": {"S": 60, "Se": 18, "Ge": 16}}, {"branches": 2, "range_cm-1": [339, 355], "kinetic_energy_percent": {"S": 75, "Ge": 24}}], "zero_point_energy_meV_per_atom": 27.4, "vibrational_free_energy_meV_per_atom": {"50 K": 26, "100 K": 19, "200 K": -8, "298 K": -45, "600 K": -203, "1000 K": -472}, "vibrational_entropy_J_per_K_mol_atoms": {"50 K": 8.6, "100 K": 18.2, "200 K": 31.9, "298 K": 41.1, "600 K": 58.0, "1000 K": 70.6}, "isochoric_heat_capacity_J_per_K_mol_atoms": {"50 K": 10.5, "100 K": 17.1, "200 K": 22.1, "298 K": 23.6, "600 K": 24.6, "1000 K": 24.8}, "isochoric_specific_heat_at_298_K_J_per_g_K": 0.305, "mean_on_site_force_constant_N_per_m": {"Ag": 54, "Ge": 191, "Se": 111, "S": 123}, "rms_displacement_along_one_axis_at_298_K_Å": {"Ag": 0.186, "Ge": 0.127, "Se": 0.146, "S": 0.146}, "rms_displacement_along_one_axis_at_0_K_Å": {"Ag": 0.055, "Ge": 0.045, "Se": 0.048, "S": 0.057}, "rms_displacement_by_axis_at_298_K_Å": {"Ag": {"a": 0.182, "b": 0.19, "c": 0.186}, "Ge": {"a": 0.127, "b": 0.128, "c": 0.126}, "Se": {"a": 0.153, "b": 0.146, "c": 0.146}, "S": {"a": 0.14, "b": 0.145, "c": 0.143}}}, "ground_state": {"method": "r²SCAN", "program": "dft", "energy_above_hull_meV_per_atom": 41, "magnetic_order": "none"}, "notes_on_the_results": {"notes": ["The zone's boundary is listed only where a wave doubles the cell. The softest mode there has 74% of its kinetic energy on Ag and 19% on Se. Ag moves furthest."]}, "run_times": {"this_property": ["r²SCAN single point, 177 runs: from 18 s (8 atoms, 480 k-points) to 2.1 min (16 atoms, 512 k-points) on 16 vCPUs, summing to 3.0 h.", "phonopy, phonon spectrum and thermal properties from given force constants (8 atoms): 2 s on 4 vCPUs (Intel Xeon).", "phonopy, phonon density of states from given force constants (8 atoms): 1 s on 4 vCPUs (Intel Xeon).", "phonopy, phonon dispersion from given force constants (8 atoms): 1 s on 4 vCPUs (Intel Xeon).", "Together these used 48 vCPU-hours."]}}